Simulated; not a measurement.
{"material": "TiGa₃ on Si(001)", "family": "metallic compounds on silicon and germanium", "design": {"semiconductor": "Si", "face": "(001)", "contact": "TiGa3"}, "name": "TiGa₃ on Si(001)", "semiconductor": "Si", "semiconductor_face": "(001)", "contact": "TiGa3", "contact_structure": "relaxed from COD 1533859", "contact_space_group": "I4/mmm", "spin": "none, so any magnetic order is left out", "terminating_element": null, "segregated_element": null, "method": "Periodic cells of alternating semiconductor and contact, each with two interfaces and its own orientation of the contact, which takes the strain. The learned potential PET-MAD chose each cell's endings and arrangement. Our DFT code then relaxed all but the semiconductor's middle in r²SCAN (PAW, 480 eV). A barrier joins r²SCAN's Fermi level to the bulk's HSE06 band edges through the electrostatic potential in that middle, with spin–orbit coupling in the valence edge. It and the interface energy are means of the cell's two interfaces. The interface energy is against the bulk semiconductor and the strained contact, whose strain energy is the learned potential's, at the chemical potentials given, and against the pure element for any added atoms. A relaxation has settled once its forces are under 0.12 eV/Å and the next step promises under 0.03 eV, or once they are under 0.35 eV/Å and two steps have gained under 0.03 eV.", "check_against_measurements": {"summary": "This method failed its comparison with measurements on such contacts. Against published barriers of 12 compound contacts on Si and Ge, half of them sputtered nitrides and most with one reading, it was 0.30 eV off (root mean square). The difference between two contacts was 0.36 eV off, which is worse than the 0.26 eV of predicting none, and had the right sign in only 7 of 18 pairs that differ by 0.2 eV or more. Three of the nitrides, including the worst miss, had an amorphous layer at the interface, which the calculation lacks, but it fails without them too. SiGe and interface energies are unchecked. So these values are this method's, and aren't known to be a real contact's.", "properties": {}}, "notes": ["every interface is clean and at 0 K; the search lets the outer 3 to 4 Å of each crystal mix, which for a reactive metal can take up most or all of the contact, as that may be only 11 Å thick", "the search is short and can miss the lowest arrangement, and the barriers have no image lowering or band bending", "the k-mesh is shifted to leave out the zone's centre, so states at a band's very edge aren't sampled; a negative barrier means that the Fermi level lies in the band, and its size is rough", "VASP supplied the band edges' small steps from the k-mesh to the true extrema, and the spin–orbit shift"], "caution": "Some of these results are doubtful; see the notes after them.", "electron_barrier_eV": 0.19, "hole_barrier_eV": 0.93, "hse06_band_gap_eV": 1.12, "interface_energy_J_per_m2": 1.11, "values_are": "means over the cells", "cells_without_a_result": 0, "barrier_standard_error_eV": 0.08, "barrier_standard_error_is": "from the 0.14 eV by which such a contact's cells usually scatter", "chemical_potentials_against_the_elements_eV": {"Si": 0.0, "Ti": -0.8, "Ga": -0.27}, "cells": [{"contact_face": "(001)", "contact_strains_percent": [2.3, 2.3], "area_angstrom2": 59.2, "formula": "Ga48Si64Ti17", "electron_barrier_eV": 0.2, "hole_barrier_eV": 0.92, "interface_energy_J_per_m2": 0.99, "k_mesh": [4, 4, 1], "largest_force_eV_per_angstrom": 0.119, "relaxation_settled": true, "thickest_mixed_layer_angstrom": 0.0, "contact_atoms": 65, "contact_atoms_over_3.6_angstrom_from_the_semiconductors": 48, "structure_from_the_learned_potential": {"lattice_angstrom": [[7.693, 0.0, 0.0], [0.0, 7.693, 0.0], [-1.946, 1.926, 38.91]], "species": ["Ga", "Ga", "Ga", "Ga", "Ti", "Ti", "Ti", "Ti", "Ga", "Ga", "Ga", "Ga", "Ga", "Ga", "Ga", "Ga", "Ti", "Si", "Si", "Si", "Si", "Si", "Si", "Si", "Si", "Si", "Si", "Si", "Si", "Si", "Si", "Si", "Si", "Si", "Si", "Si", "Si", "Si", "Si", "Si", "Si", "Si", "Si", "Si", "Si", "Si", "Si", "Si", "Si", "Si", "Si", "Si", "Si", "Si", "Si", "Si", "Si", "Si", "Si", "Si", "Si", "Si", "Si", "Si", "Si", "Si", "Si", "Si", "Si", "Si", "Si", "Si", "Si", "Si", "Si", "Si", "Si", "Si", "Si", "Si", "Si", "Ga", "Ga", "Ga", "Ti", "Ti", "Ti", "Ti", "Ga", "Ga", "Ga", "Ga", "Ga", "Ga", "Ga", "Ga", "Ga", "Ti", "Ti", "Ti", "Ti", "Ga", "Ga", "Ga", "Ga", "Ga", "Ga", "Ga", "Ga", "Ga", "Ga", "Ga", "Ga", "Ti", "Ti", "Ti", "Ti", "Ga", "Ga", "Ga", "Ga", "Ga", "Ga", "Ga", "Ga", "Ga", "Ga", "Ga", "Ga"], "cartesian_positions_angstrom": [[3.851, 5.785, -14.304], [3.852, 1.917, -14.304], [7.711, 1.916, -14.304], [7.711, 5.785, -14.305], [1.934, 7.696, -14.13], [5.781, 3.849, -14.098], [1.932, 3.849, -14.086], [5.78, 7.695, -14.062], [5.78, 1.891, -12.263], [5.783, 5.813, -12.259], [1.934, 5.854, -12.239], [1.934, 1.849, -12.239], [3.7, 3.851, -12.051], [0.166, 3.85, -12.045], [3.895, 7.7, -11.921], [7.666, 7.7, -11.927], [5.775, 3.849, -10.466], [3.836, 1.941, -10.274], [3.836, 5.768, -10.274], [0.021, 5.769, -10.273], [0.02, 1.932, -10.274], [5.776, 5.821, -8.834], [1.928, 1.938, -8.854], [1.929, 5.762, -8.852], [5.774, 1.879, -8.833], [1.926, 7.697, -7.511], [5.772, 3.85, -7.48], [1.924, 3.85, -7.493], [5.772, 7.697, -7.438], [3.834, 3.847, -6.128], [3.823, 0.001, -6.117], [0.015, 3.847, -6.128], [0.028, 0.001, -6.118], [3.846, 5.77, -4.76], [3.846, 1.923, -4.76], [0.0, 5.77, -4.76], [0.0, 1.923, -4.76], [5.77, 1.923, -3.4], [5.77, 5.77, -3.4], [1.923, 1.923, -3.4], [1.923, 5.77, -3.4], [5.77, 3.846, -2.04], [5.77, 7.693, -2.04], [1.923, 3.846, -2.04], [1.923, 7.693, -2.04], [0.0, 0.0, -0.68], [0.0, 3.846, -0.68], [3.846, 0.0, -0.68], [3.846, 3.846, -0.68], [0.0, 1.923, 0.68], [0.0, 5.77, 0.68], [3.846, 1.923, 0.68], [3.846, 5.77, 0.68], [1.923, 5.77, 2.04], [1.923, 1.923, 2.04], [5.77, 5.77, 2.04], [5.77, 1.923, 2.04], [1.923, 7.693, 3.4], [1.923, 3.846, 3.4], [5.77, 7.693, 3.4], [5.77, 3.846, 3.4], [3.846, 3.846, 4.76], [3.846, 0.0, 4.76], [0.0, 3.846, 4.76], [0.0, 0.0, 4.76], [3.844, 5.769, 6.091], [3.845, 1.922, 6.159], [7.691, 5.769, 6.13], [7.69, 1.923, 6.118], [5.737, 5.764, 7.462], [1.952, 5.766, 7.463], [1.891, 1.921, 7.511], [5.797, 1.918, 7.513], [1.899, 3.857, 8.841], [5.788, 7.671, 8.84], [1.899, 7.674, 8.84], [5.789, 3.856, 8.841], [7.691, 4.548, 10.068], [7.69, 6.986, 10.068], [3.843, 3.828, 10.123], [3.843, 7.69, 10.123], [3.842, 1.915, 11.732], [3.843, 5.761, 11.743], [7.692, 1.916, 11.798], [1.89, 3.846, 11.876], [5.798, 3.846, 11.876], [5.796, 7.682, 11.876], [1.891, 7.678, 11.877], [7.691, 5.765, 12.288], [5.709, 1.924, 13.985], [1.978, 1.924, 13.987], [3.841, 0.009, 14.007], [3.842, 3.837, 14.007], [2.016, 5.769, 14.053], [5.672, 5.772, 14.053], [7.686, 0.079, 14.065], [7.686, 3.764, 14.066], [7.687, 1.924, 16.188], [7.687, 5.77, 16.176], [3.84, 1.923, 16.162], [3.841, 5.77, 16.179], [1.925, 0.007, 16.196], [1.925, 3.842, 16.196], [5.762, 0.008, 16.197], [5.761, 3.842, 16.196], [7.687, 0.003, 18.315], [7.687, 3.855, 18.315], [3.84, 0.009, 18.319], [3.84, 3.849, 18.319], [1.921, 1.928, 18.321], [1.914, 5.774, 18.317], [5.757, 1.928, 18.321], [5.765, 5.774, 18.317], [5.762, 3.853, 20.476], [5.762, 0.005, 20.476], [1.916, 3.853, 20.477], [1.916, 0.004, 20.476], [7.688, 1.93, 20.407], [7.688, 5.776, 20.424], [3.842, 1.93, 20.428], [3.842, 5.776, 20.411], [5.759, 1.931, 22.601], [5.757, 5.777, 22.606], [1.918, 1.931, 22.602], [1.92, 5.777, 22.606], [7.683, 3.853, 22.591], [7.683, 0.01, 22.591], [3.837, 3.865, 22.597], [3.836, -0.002, 22.598]]}, "structure_relaxed_in_r2scan": {"lattice_angstrom": [[7.693, 0.0, 0.0], [0.0, 7.693, 0.0], [-1.941, 1.922, 38.995]], "species": ["Ga", "Ga", "Ga", "Ga", "Ti", "Ti", "Ti", "Ti", "Ga", "Ga", "Ga", "Ga", "Ga", "Ga", "Ga", "Ga", "Ti", "Si", "Si", "Si", "Si", "Si", "Si", "Si", "Si", "Si", "Si", "Si", "Si", "Si", "Si", "Si", "Si", "Si", "Si", "Si", "Si", "Si", "Si", "Si", "Si", "Si", "Si", "Si", "Si", "Si", "Si", "Si", "Si", "Si", "Si", "Si", "Si", "Si", "Si", "Si", "Si", "Si", "Si", "Si", "Si", "Si", "Si", "Si", "Si", "Si", "Si", "Si", "Si", "Si", "Si", "Si", "Si", "Si", "Si", "Si", "Si", "Si", "Si", "Si", "Si", "Ga", "Ga", "Ga", "Ti", "Ti", "Ti", "Ti", "Ga", "Ga", "Ga", "Ga", "Ga", "Ga", "Ga", "Ga", "Ga", "Ti", "Ti", "Ti", "Ti", "Ga", "Ga", "Ga", "Ga", "Ga", "Ga", "Ga", "Ga", "Ga", "Ga", "Ga", "Ga", "Ti", "Ti", "Ti", "Ti", "Ga", "Ga", "Ga", "Ga", "Ga", "Ga", "Ga", "Ga", "Ga", "Ga", "Ga", "Ga"], "cartesian_positions_angstrom": [[3.853, 5.781, -14.319], [3.852, 1.917, -14.318], [7.71, 1.917, -14.318], [7.71, 5.781, -14.318], [1.935, 7.695, -14.139], [5.782, 3.849, -14.084], [1.935, 3.85, -14.089], [5.781, 7.695, -14.079], [5.781, 1.89, -12.276], [5.78, 5.806, -12.277], [1.935, 5.857, -12.277], [1.934, 1.841, -12.277], [3.69, 3.849, -12.006], [0.177, 3.849, -12.006], [3.882, 7.694, -11.928], [7.678, 7.694, -11.927], [5.779, 3.848, -10.474], [3.84, 1.908, -10.286], [3.841, 5.79, -10.286], [0.022, 5.791, -10.285], [0.022, 1.907, -10.286], [5.778, 5.834, -8.837], [1.931, 1.93, -8.873], [1.931, 5.766, -8.873], [5.777, 1.861, -8.837], [1.927, 7.694, -7.514], [5.774, 3.848, -7.489], [1.927, 3.848, -7.505], [5.773, 7.694, -7.424], [3.839, 3.847, -6.137], [3.819, 0.0, -6.115], [0.015, 3.847, -6.136], [0.034, 0.0, -6.115], [3.846, 5.77, -4.76], [3.846, 1.923, -4.76], [0.0, 5.77, -4.76], [0.0, 1.923, -4.76], [5.77, 1.923, -3.4], [5.77, 5.77, -3.4], [1.923, 1.923, -3.4], [1.923, 5.77, -3.4], [5.77, 3.846, -2.04], [5.77, 7.693, -2.04], [1.923, 3.846, -2.04], [1.923, 7.693, -2.04], [0.0, 0.0, -0.68], [0.0, 3.846, -0.68], [3.846, 0.0, -0.68], [3.846, 3.846, -0.68], [0.0, 1.923, 0.68], [0.0, 5.77, 0.68], [3.846, 1.923, 0.68], [3.846, 5.77, 0.68], [1.923, 5.77, 2.04], [1.923, 1.923, 2.04], [5.77, 5.77, 2.04], [5.77, 1.923, 2.04], [1.923, 7.693, 3.4], [1.923, 3.846, 3.4], [5.77, 7.693, 3.4], [5.77, 3.846, 3.4], [3.846, 3.846, 4.76], [3.846, 0.0, 4.76], [0.0, 3.846, 4.76], [0.0, 0.0, 4.76], [3.845, 5.769, 6.098], [3.846, 1.923, 6.147], [7.692, 5.769, 6.134], [7.692, 1.923, 6.116], [5.74, 5.767, 7.471], [1.951, 5.767, 7.472], [1.899, 1.921, 7.502], [5.792, 1.921, 7.502], [1.895, 3.848, 8.849], [5.796, 7.686, 8.849], [1.895, 7.686, 8.849], [5.796, 3.849, 8.849], [7.692, 4.548, 10.069], [7.692, 6.986, 10.069], [3.845, 3.865, 10.124], [3.846, 7.665, 10.124], [3.845, 1.919, 11.735], [3.845, 5.765, 11.768], [7.691, 1.92, 11.567], [1.891, 3.831, 11.827], [5.799, 3.831, 11.828], [5.798, 7.701, 11.828], [1.891, 7.701, 11.828], [7.69, 5.767, 12.281], [5.726, 1.922, 13.973], [1.962, 1.922, 13.973], [3.844, 0.008, 13.992], [3.844, 3.834, 13.992], [1.99, 5.768, 14.049], [5.697, 5.769, 14.049], [7.69, 0.105, 14.007], [7.69, 3.737, 14.007], [7.689, 1.922, 16.199], [7.689, 5.769, 16.179], [3.843, 1.922, 16.175], [3.843, 5.769, 16.193], [1.919, 0.008, 16.192], [1.919, 3.836, 16.192], [5.766, 0.008, 16.192], [5.766, 3.836, 16.192], [7.689, 0.002, 18.342], [7.689, 3.848, 18.342], [3.842, -0.001, 18.35], [3.842, 3.85, 18.35], [1.92, 1.924, 18.35], [1.922, 5.77, 18.341], [5.764, 1.924, 18.35], [5.762, 5.77, 18.341], [5.76, 3.843, 20.514], [5.761, 0.007, 20.513], [1.922, 3.843, 20.513], [1.923, 0.007, 20.513], [7.688, 1.925, 20.447], [7.688, 5.772, 20.443], [3.841, 1.925, 20.458], [3.841, 5.771, 20.455], [5.759, 1.926, 22.644], [5.775, 5.772, 22.633], [1.924, 1.926, 22.644], [1.908, 5.773, 22.632], [7.688, 3.846, 22.64], [7.687, 0.007, 22.639], [3.84, 3.866, 22.66], [3.841, -0.014, 22.66]]}}, {"contact_face": "(001)", "contact_strains_percent": [2.3, 2.3], "area_angstrom2": 74.0, "formula": "Ga50Si78Ti23", "electron_barrier_eV": 0.23, "hole_barrier_eV": 0.89, "interface_energy_J_per_m2": 1.26, "rough_electron_barriers_at_the_semiconductors_upper_and_lower_faces_from_the_field_in_its_middle_eV": [0.35, 0.11], "depth_of_the_deepest_atom_whose_bonding_differs_from_the_bulks_angstrom": 4.2, "k_mesh": [4, 4, 1], "largest_force_eV_per_angstrom": 0.119, "relaxation_settled": true, "thickest_mixed_layer_angstrom": 0.8, "contact_atoms": 73, "contact_atoms_over_3.6_angstrom_from_the_semiconductors": 50, "structure_from_the_learned_potential": {"lattice_angstrom": [[3.846, 7.693, 0.0], [-7.693, 3.846, 0.0], [-0.266, 2.744, 36.29]], "species": ["Ga", "Ga", "Ga", "Ga", "Ga", "Ga", "Ga", "Ga", "Ga", "Ga", "Ti", "Ga", "Ti", "Ti", "Ga", "Ga", "Ti", "Ga", "Ti", "Ga", "Si", "Si", "Si", "Si", "Si", "Ti", "Ti", "Si", "Si", "Si", "Si", "Si", "Si", "Si", "Si", "Si", "Si", "Si", "Si", "Si", "Si", "Si", "Si", "Si", "Si", "Si", "Si", "Si", "Si", "Si", "Si", "Si", "Si", "Si", "Si", "Si", "Si", "Si", "Si", "Si", "Si", "Si", "Si", "Si", "Si", "Si", "Si", "Si", "Si", "Si", "Si", "Si", "Si", "Si", "Si", "Si", "Si", "Si", "Si", "Si", "Si", "Si", "Si", "Si", "Si", "Si", "Si", "Si", "Si", "Si", "Si", "Si", "Si", "Si", "Si", "Ti", "Si", "Si", "Si", "Si", "Si", "Ti", "Ga", "Ga", "Ti", "Ti", "Ti", "Ti", "Ga", "Ga", "Ga", "Ga", "Ga", "Ga", "Ga", "Ga", "Ga", "Ga", "Ga", "Ga", "Ga", "Ti", "Ti", "Ti", "Ti", "Ti", "Ga", "Ga", "Ga", "Ga", "Ga", "Ga", "Ga", "Ga", "Ga", "Ga", "Ga", "Ga", "Ga", "Ga", "Ga", "Ti", "Ti", "Ti", "Ti", "Ti", "Ga", "Ga", "Ga", "Ga", "Ga"], "cartesian_positions_angstrom": [[-1.307, 9.812, -14.253], [-2.04, 4.443, -14.242], [-4.745, 4.883, -14.231], [-4.014, 10.184, -14.221], [-2.444, 1.72, -14.196], [1.014, 6.718, -14.191], [-1.662, 7.146, -14.206], [-4.381, 7.549, -14.189], [0.237, 1.399, -14.153], [0.64, 4.052, -14.134], [-3.612, 3.373, -12.248], [-6.226, 3.635, -12.168], [2.644, 7.79, -12.088], [-2.838, 8.736, -12.095], [-3.211, 6.148, -12.067], [-0.133, 8.359, -12.02], [-0.621, 5.591, -12.043], [-0.985, 2.964, -11.922], [-5.895, 6.224, -11.834], [2.138, 4.977, -11.817], [0.915, 6.717, -10.438], [-3.908, 10.148, -10.201], [-0.12, 1.422, -10.163], [-3.956, 4.871, -10.131], [-3.769, 2.336, -10.008], [0.338, 4.178, -9.721], [-3.998, 7.561, -9.641], [-1.843, 5.714, -9.181], [-1.934, 9.642, -8.901], [-5.854, 5.645, -8.921], [-1.87, 1.976, -8.705], [2.079, 5.803, -8.626], [-1.946, 7.625, -7.646], [-1.88, 3.971, -7.501], [-5.787, 7.592, -7.491], [-5.799, 3.808, -7.436], [1.945, 7.749, -7.345], [-0.058, 7.684, -6.142], [-3.828, 3.863, -6.136], [-3.816, 7.667, -6.163], [-7.676, 3.854, -6.053], [-0.007, 3.854, -6.101], [0.0, 9.616, -4.76], [-3.846, 5.77, -4.76], [-3.846, 9.616, -4.76], [0.0, 1.923, -4.76], [0.0, 5.77, -4.76], [1.923, 5.77, -3.4], [-1.923, 1.923, -3.4], [-1.923, 5.77, -3.4], [-1.923, 9.616, -3.4], [-5.77, 5.77, -3.4], [1.923, 7.693, -2.04], [-1.923, 3.846, -2.04], [-1.923, 7.693, -2.04], [-5.77, 3.846, -2.04], [-5.77, 7.693, -2.04], [-3.846, 7.693, -0.68], [-7.693, 3.846, -0.68], [0.0, 3.846, -0.68], [0.0, 7.693, -0.68], [-3.846, 3.846, -0.68], [-3.846, 9.616, 0.68], [0.0, 1.923, 0.68], [0.0, 5.77, 0.68], [0.0, 9.616, 0.68], [-3.846, 5.77, 0.68], [-1.923, 5.77, 2.04], [-1.923, 9.616, 2.04], [-5.77, 5.77, 2.04], [1.923, 5.77, 2.04], [-1.923, 1.923, 2.04], [-1.923, 7.693, 3.4], [-5.77, 3.846, 3.4], [-5.77, 7.693, 3.4], [1.923, 7.693, 3.4], [-1.923, 3.846, 3.4], [0.0, 3.846, 4.76], [0.0, 7.693, 4.76], [-3.846, 3.846, 4.76], [-3.846, 7.693, 4.76], [-3.846, 11.539, 4.76], [-0.063, 5.757, 6.159], [0.008, 9.607, 6.101], [-3.889, 5.777, 6.076], [-3.855, 9.604, 6.108], [0.092, 1.948, 6.16], [-1.868, 2.067, 7.42], [-1.933, 9.638, 7.468], [1.905, 5.653, 7.474], [-2.063, 5.862, 7.492], [-5.678, 5.775, 7.569], [1.998, 7.695, 8.623], [-5.578, 3.855, 8.954], [-5.462, 7.68, 9.006], [0.088, 9.502, 9.003], [-2.125, 7.738, 9.003], [-2.352, 4.048, 8.989], [-0.054, 4.13, 9.623], [0.061, 6.914, 9.67], [-3.819, 10.722, 9.669], [-3.62, 8.629, 11.124], [-3.846, 6.01, 11.056], [-1.544, 2.747, 11.168], [-4.14, 3.426, 11.196], [1.168, 2.656, 11.358], [-1.173, 5.57, 11.412], [1.872, 7.856, 11.345], [-0.884, 8.485, 11.379], [1.496, 5.28, 11.606], [-6.88, 3.77, 11.806], [-2.342, 7.146, 13.414], [-2.674, 4.441, 13.436], [-4.973, 7.549, 13.476], [-3.091, 1.795, 13.459], [-5.282, 4.943, 13.474], [-0.016, 4.087, 13.544], [-0.441, 1.485, 13.511], [0.326, 6.835, 13.546], [-1.919, 9.814, 13.53], [3.026, 6.404, 13.569], [-0.808, 8.335, 15.628], [-6.93, 3.723, 15.632], [-1.565, 2.943, 15.628], [-3.864, 6.025, 15.638], [1.529, 5.254, 15.647], [-3.483, 8.708, 15.715], [1.896, 7.954, 15.715], [-4.24, 3.337, 15.677], [1.14, 2.566, 15.694], [-1.179, 5.637, 15.668], [-2.322, 7.174, 17.791], [3.054, 6.404, 17.792], [-3.095, 1.801, 17.794], [-5.404, 4.864, 17.787], [-0.02, 4.108, 17.792], [-1.935, 9.869, 17.789], [-0.402, 1.416, 17.79], [-2.711, 4.484, 17.791], [-5.026, 7.566, 17.802], [0.361, 6.796, 17.794], [1.895, 7.94, 19.931], [-4.252, 3.33, 19.914], [1.122, 2.583, 19.919], [-1.163, 5.63, 19.928], [-3.481, 8.727, 19.913], [-0.789, 8.33, 19.963], [-6.946, 3.725, 19.925], [-1.565, 2.944, 19.973], [-3.864, 6.026, 19.949], [1.518, 5.266, 19.976]]}, "structure_relaxed_in_r2scan": {"lattice_angstrom": [[3.846, 7.693, 0.0], [-7.693, 3.846, 0.0], [-0.226, 2.768, 36.301]], "species": ["Ga", "Ga", "Ga", "Ga", "Ga", "Ga", "Ga", "Ga", "Ga", "Ga", "Ti", "Ga", "Ti", "Ti", "Ga", "Ga", "Ti", "Ga", "Ti", "Ga", "Si", "Si", "Si", "Si", "Si", "Ti", "Ti", "Si", "Si", "Si", "Si", "Si", "Si", "Si", "Si", "Si", "Si", "Si", "Si", "Si", "Si", "Si", "Si", "Si", "Si", "Si", "Si", "Si", "Si", "Si", "Si", "Si", "Si", "Si", "Si", "Si", "Si", "Si", "Si", "Si", "Si", "Si", "Si", "Si", "Si", "Si", "Si", "Si", "Si", "Si", "Si", "Si", "Si", "Si", "Si", "Si", "Si", "Si", "Si", "Si", "Si", "Si", "Si", "Si", "Si", "Si", "Si", "Si", "Si", "Si", "Si", "Si", "Si", "Si", "Si", "Ti", "Si", "Si", "Si", "Si", "Si", "Ti", "Ga", "Ga", "Ti", "Ti", "Ti", "Ti", "Ga", "Ga", "Ga", "Ga", "Ga", "Ga", "Ga", "Ga", "Ga", "Ga", "Ga", "Ga", "Ga", "Ti", "Ti", "Ti", "Ti", "Ti", "Ga", "Ga", "Ga", "Ga", "Ga", "Ga", "Ga", "Ga", "Ga", "Ga", "Ga", "Ga", "Ga", "Ga", "Ga", "Ti", "Ti", "Ti", "Ti", "Ti", "Ga", "Ga", "Ga", "Ga", "Ga"], "cartesian_positions_angstrom": [[-1.33, 9.791, -14.276], [-2.066, 4.383, -14.251], [-4.772, 4.828, -14.239], [-4.046, 10.14, -14.211], [-2.47, 1.715, -14.212], [0.993, 6.706, -14.203], [-1.703, 7.096, -14.229], [-4.396, 7.491, -14.19], [0.2, 1.354, -14.154], [0.611, 4.023, -14.135], [-3.628, 3.344, -12.253], [-6.255, 3.606, -12.178], [2.594, 7.753, -12.078], [-2.942, 8.675, -12.097], [-3.204, 6.078, -12.005], [-0.174, 8.35, -12.01], [-0.641, 5.54, -11.982], [-1.013, 2.904, -11.862], [-5.867, 6.216, -11.749], [2.063, 4.987, -11.739], [0.81, 6.744, -10.366], [-3.842, 10.13, -10.183], [-0.118, 1.319, -10.165], [-4.035, 4.787, -10.095], [-3.785, 2.331, -9.985], [0.282, 4.14, -9.639], [-4.074, 7.56, -9.581], [-1.906, 5.745, -9.32], [-1.934, 9.674, -8.839], [-5.882, 5.643, -8.924], [-1.864, 1.958, -8.735], [2.082, 5.807, -8.661], [-1.914, 7.602, -7.659], [-1.877, 3.979, -7.55], [-5.788, 7.587, -7.451], [-5.792, 3.839, -7.396], [1.963, 7.736, -7.347], [-0.048, 7.68, -6.149], [-3.803, 3.869, -6.137], [-3.789, 7.665, -6.175], [-7.674, 3.858, -6.032], [-0.02, 3.86, -6.114], [0.0, 9.616, -4.76], [-3.846, 5.77, -4.76], [-3.846, 9.616, -4.76], [0.0, 1.923, -4.76], [0.0, 5.77, -4.76], [1.923, 5.77, -3.4], [-1.923, 1.923, -3.4], [-1.923, 5.77, -3.4], [-1.923, 9.616, -3.4], [-5.77, 5.77, -3.4], [1.923, 7.693, -2.04], [-1.923, 3.846, -2.04], [-1.923, 7.693, -2.04], [-5.77, 3.846, -2.04], [-5.77, 7.693, -2.04], [-3.846, 7.693, -0.68], [-7.693, 3.846, -0.68], [0.0, 3.846, -0.68], [0.0, 7.693, -0.68], [-3.846, 3.846, -0.68], [-3.846, 9.616, 0.68], [0.0, 1.923, 0.68], [0.0, 5.77, 0.68], [0.0, 9.616, 0.68], [-3.846, 5.77, 0.68], [-1.923, 5.77, 2.04], [-1.923, 9.616, 2.04], [-5.77, 5.77, 2.04], [1.923, 5.77, 2.04], [-1.923, 1.923, 2.04], [-1.923, 7.693, 3.4], [-5.77, 3.846, 3.4], [-5.77, 7.693, 3.4], [1.923, 7.693, 3.4], [-1.923, 3.846, 3.4], [0.0, 3.846, 4.76], [0.0, 7.693, 4.76], [-3.846, 3.846, 4.76], [-3.846, 7.693, 4.76], [-3.846, 11.539, 4.76], [-0.074, 5.753, 6.166], [-0.007, 9.612, 6.093], [-3.884, 5.78, 6.079], [-3.886, 9.6, 6.108], [0.102, 1.949, 6.162], [-1.871, 2.085, 7.406], [-1.957, 9.664, 7.444], [1.885, 5.671, 7.496], [-2.071, 5.863, 7.515], [-5.671, 5.785, 7.588], [2.004, 7.731, 8.65], [-5.57, 3.859, 8.962], [-5.399, 7.703, 9.025], [0.033, 9.487, 8.953], [-2.133, 7.742, 9.032], [-2.356, 4.024, 9.007], [-0.043, 4.085, 9.594], [0.061, 6.904, 9.632], [-3.807, 10.723, 9.691], [-3.587, 8.597, 11.106], [-3.81, 5.996, 10.984], [-1.508, 2.762, 11.176], [-4.102, 3.424, 11.166], [1.195, 2.651, 11.331], [-1.134, 5.601, 11.408], [1.877, 7.872, 11.333], [-0.848, 8.476, 11.364], [1.528, 5.282, 11.522], [-6.864, 3.772, 11.836], [-2.333, 7.145, 13.426], [-2.674, 4.454, 13.436], [-4.986, 7.55, 13.466], [-3.084, 1.79, 13.467], [-5.285, 4.952, 13.489], [-0.01, 4.078, 13.52], [-0.45, 1.466, 13.548], [0.347, 6.814, 13.54], [-1.913, 9.807, 13.533], [3.016, 6.401, 13.563], [-0.798, 8.334, 15.627], [-6.928, 3.709, 15.617], [-1.557, 2.939, 15.626], [-3.855, 6.016, 15.619], [1.545, 5.242, 15.636], [-3.472, 8.692, 15.659], [1.896, 7.945, 15.699], [-4.232, 3.331, 15.638], [1.146, 2.56, 15.679], [-1.166, 5.631, 15.658], [-2.316, 7.176, 17.788], [3.068, 6.405, 17.787], [-3.101, 1.787, 17.796], [-5.396, 4.858, 17.784], [-0.01, 4.103, 17.796], [-1.938, 9.867, 17.777], [-0.394, 1.405, 17.791], [-2.698, 4.472, 17.781], [-5.015, 7.559, 17.79], [0.364, 6.786, 17.79], [1.91, 7.941, 19.951], [-4.248, 3.317, 19.929], [1.134, 2.585, 19.936], [-1.148, 5.625, 19.933], [-3.467, 8.716, 19.934], [-0.773, 8.316, 19.957], [-6.941, 3.721, 19.92], [-1.554, 2.943, 19.942], [-3.852, 6.018, 19.897], [1.531, 5.265, 19.982]]}}, {"contact_face": "(112)", "contact_strains_percent": [6.4, 2.3], "area_angstrom2": 59.2, "formula": "Ga36Si64Ti14", "electron_barrier_eV": 0.14, "hole_barrier_eV": 0.98, "interface_energy_J_per_m2": 1.07, "depth_of_the_deepest_atom_whose_bonding_differs_from_the_bulks_angstrom": 4.1, "k_mesh": [4, 4, 1], "largest_force_eV_per_angstrom": 0.08, "relaxation_settled": true, "thickest_mixed_layer_angstrom": 1.3, "contact_atoms": 50, "contact_atoms_over_3.6_angstrom_from_the_semiconductors": 32, "structure_from_the_learned_potential": {"lattice_angstrom": [[7.693, 0.0, 0.0], [0.0, 7.693, 0.0], [-0.543, -1.468, 35.489]], "species": ["Ga", "Ga", "Ga", "Ga", "Ga", "Ga", "Ti", "Ti", "Ti", "Ti", "Ga", "Ga", "Ga", "Ga", "Ga", "Ga", "Si", "Si", "Si", "Si", "Ti", "Si", "Si", "Si", "Si", "Si", "Si", "Si", "Si", "Si", "Si", "Si", "Si", "Si", "Si", "Si", "Si", "Si", "Si", "Si", "Si", "Si", "Si", "Si", "Si", "Si", "Si", "Si", "Si", "Si", "Si", "Si", "Si", "Si", "Si", "Si", "Si", "Si", "Si", "Si", "Si", "Si", "Si", "Si", "Si", "Si", "Si", "Si", "Si", "Si", "Si", "Si", "Si", "Si", "Si", "Si", "Si", "Ti", "Si", "Si", "Si", "Si", "Ga", "Ga", "Ga", "Ga", "Ga", "Ga", "Ti", "Ti", "Ti", "Ti", "Ga", "Ga", "Ga", "Ga", "Ga", "Ga", "Ga", "Ga", "Ga", "Ga", "Ti", "Ti", "Ga", "Ga", "Ga", "Ga", "Ga", "Ga", "Ti", "Ti", "Ga", "Ga"], "cartesian_positions_angstrom": [[5.68, 0.073, -14.443], [1.831, 3.981, -14.446], [6.67, 4.937, -14.483], [2.851, 1.067, -14.452], [7.678, 2.009, -14.404], [3.795, 5.856, -14.345], [0.909, 6.846, -14.388], [4.781, 2.978, -14.335], [-0.005, 3.878, -12.328], [3.845, 0.03, -12.217], [1.085, 0.947, -12.136], [6.721, 6.712, -12.144], [2.855, 2.998, -12.161], [4.961, 4.637, -12.106], [5.958, 1.738, -12.088], [1.885, 5.791, -12.016], [3.903, 6.068, -10.309], [3.813, 1.636, -10.265], [0.021, 2.49, -10.199], [7.679, 5.195, -10.155], [3.851, 3.859, -9.081], [5.799, 1.951, -8.898], [1.912, 5.76, -8.896], [1.895, 1.921, -8.855], [5.813, 5.777, -8.838], [5.791, 0.027, -7.498], [1.907, 7.682, -7.497], [1.906, 3.848, -7.456], [5.786, 3.848, -7.448], [3.844, 3.844, -6.101], [3.85, 0.002, -6.148], [0.002, 3.848, -6.1], [0.001, 0.001, -6.122], [3.846, 5.77, -4.76], [3.846, 1.923, -4.76], [0.0, 5.77, -4.76], [0.0, 1.923, -4.76], [5.77, 1.923, -3.4], [5.77, 5.77, -3.4], [1.923, 1.923, -3.4], [1.923, 5.77, -3.4], [5.77, 3.846, -2.04], [5.77, 7.693, -2.04], [1.923, 3.846, -2.04], [1.923, 7.693, -2.04], [0.0, 0.0, -0.68], [0.0, 3.846, -0.68], [3.846, 0.0, -0.68], [3.846, 3.846, -0.68], [0.0, 1.923, 0.68], [0.0, 5.77, 0.68], [3.846, 1.923, 0.68], [3.846, 5.77, 0.68], [1.923, 5.77, 2.04], [1.923, 1.923, 2.04], [5.77, 5.77, 2.04], [5.77, 1.923, 2.04], [1.923, 7.693, 3.4], [1.923, 3.846, 3.4], [5.77, 7.693, 3.4], [5.77, 3.846, 3.4], [3.846, 3.846, 4.76], [3.846, 0.0, 4.76], [0.0, 3.846, 4.76], [0.0, 0.0, 4.76], [3.847, 5.769, 6.124], [3.844, 1.923, 6.1], [7.692, 5.767, 6.149], [7.693, 1.924, 6.098], [5.754, 1.918, 7.441], [1.937, 1.924, 7.453], [1.942, 5.781, 7.498], [5.752, 5.738, 7.498], [5.734, 7.684, 8.832], [1.952, 3.848, 8.856], [5.742, 3.81, 8.895], [1.933, 7.704, 8.892], [7.688, 1.904, 9.083], [3.867, 0.58, 10.144], [3.826, 3.263, 10.194], [0.032, 4.123, 10.272], [7.638, 7.386, 10.309], [1.994, 7.632, 11.988], [5.58, 4.027, 12.09], [6.579, 1.14, 12.088], [1.007, 2.746, 12.143], [4.829, 6.742, 12.134], [2.762, 4.806, 12.135], [7.701, 5.731, 12.215], [3.859, 1.881, 12.327], [6.774, 2.784, 14.332], [2.954, 6.615, 14.382], [0.064, 7.603, 14.325], [3.874, 3.756, 14.396], [1.014, 4.694, 14.446], [4.886, 0.827, 14.481], [2.023, 1.783, 14.432], [5.871, 5.694, 14.434], [6.886, 4.575, 16.618], [3.056, 0.725, 16.654], [5.0, 2.707, 16.622], [1.152, 6.555, 16.608], [5.956, 7.466, 16.655], [2.101, 3.619, 16.65], [3.999, 5.566, 16.62], [0.167, 1.707, 16.581], [6.012, 1.588, 18.858], [2.164, 5.435, 18.866], [4.123, 7.416, 18.858], [0.259, 3.573, 18.822], [5.056, 4.52, 18.829], [1.218, 0.674, 18.833], [3.155, 2.586, 18.903], [7.014, 6.421, 18.864]]}, "structure_relaxed_in_r2scan": {"lattice_angstrom": [[7.693, 0.0, 0.0], [0.0, 7.693, 0.0], [-0.445, -1.416, 35.559]], "species": ["Ga", "Ga", "Ga", "Ga", "Ga", "Ga", "Ti", "Ti", "Ti", "Ti", "Ga", "Ga", "Ga", "Ga", "Ga", "Ga", "Si", "Si", "Si", "Si", "Ti", "Si", "Si", "Si", "Si", "Si", "Si", "Si", "Si", "Si", "Si", "Si", "Si", "Si", "Si", "Si", "Si", "Si", "Si", "Si", "Si", "Si", "Si", "Si", "Si", "Si", "Si", "Si", "Si", "Si", "Si", "Si", "Si", "Si", "Si", "Si", "Si", "Si", "Si", "Si", "Si", "Si", "Si", "Si", "Si", "Si", "Si", "Si", "Si", "Si", "Si", "Si", "Si", "Si", "Si", "Si", "Si", "Ti", "Si", "Si", "Si", "Si", "Ga", "Ga", "Ga", "Ga", "Ga", "Ga", "Ti", "Ti", "Ti", "Ti", "Ga", "Ga", "Ga", "Ga", "Ga", "Ga", "Ga", "Ga", "Ga", "Ga", "Ti", "Ti", "Ga", "Ga", "Ga", "Ga", "Ga", "Ga", "Ti", "Ti", "Ga", "Ga"], "cartesian_positions_angstrom": [[5.604, 0.049, -14.478], [1.75, 3.946, -14.515], [6.527, 4.929, -14.473], [2.743, 1.05, -14.495], [7.615, 1.968, -14.442], [3.745, 5.831, -14.349], [0.807, 6.787, -14.441], [4.68, 2.944, -14.396], [-0.0, 3.881, -12.36], [3.794, 0.065, -12.252], [1.048, 0.879, -12.137], [6.622, 6.649, -12.163], [2.77, 2.942, -12.275], [4.97, 4.377, -11.994], [5.99, 1.673, -12.203], [1.877, 5.779, -12.142], [3.896, 6.061, -10.395], [3.841, 1.68, -10.324], [0.027, 2.556, -10.169], [7.68, 5.198, -10.154], [3.869, 3.886, -9.12], [5.808, 1.955, -8.895], [1.924, 5.793, -8.935], [1.919, 1.925, -8.879], [5.801, 5.788, -8.858], [5.802, 0.028, -7.503], [1.91, 7.693, -7.513], [1.911, 3.865, -7.474], [5.814, 3.862, -7.441], [3.856, 3.846, -6.104], [3.852, 0.004, -6.153], [0.021, 3.851, -6.101], [0.009, 0.0, -6.125], [3.846, 5.77, -4.76], [3.846, 1.923, -4.76], [0.0, 5.77, -4.76], [0.0, 1.923, -4.76], [5.77, 1.923, -3.4], [5.77, 5.77, -3.4], [1.923, 1.923, -3.4], [1.923, 5.77, -3.4], [5.77, 3.846, -2.04], [5.77, 7.693, -2.04], [1.923, 3.846, -2.04], [1.923, 7.693, -2.04], [0.0, 0.0, -0.68], [0.0, 3.846, -0.68], [3.846, 0.0, -0.68], [3.846, 3.846, -0.68], [0.0, 1.923, 0.68], [0.0, 5.77, 0.68], [3.846, 1.923, 0.68], [3.846, 5.77, 0.68], [1.923, 5.77, 2.04], [1.923, 1.923, 2.04], [5.77, 5.77, 2.04], [5.77, 1.923, 2.04], [1.923, 7.693, 3.4], [1.923, 3.846, 3.4], [5.77, 7.693, 3.4], [5.77, 3.846, 3.4], [3.846, 3.846, 4.76], [3.846, 0.0, 4.76], [0.0, 3.846, 4.76], [0.0, 0.0, 4.76], [3.835, 5.769, 6.122], [3.822, 1.918, 6.1], [7.685, 5.765, 6.15], [7.68, 1.924, 6.1], [5.723, 1.903, 7.436], [1.93, 1.903, 7.47], [1.934, 5.766, 7.507], [5.734, 5.737, 7.498], [5.734, 7.669, 8.851], [1.925, 3.843, 8.873], [5.727, 3.809, 8.89], [1.918, 7.666, 8.927], [7.667, 1.879, 9.121], [3.854, 0.565, 10.144], [3.814, 3.21, 10.163], [0.003, 4.088, 10.314], [7.637, 7.392, 10.386], [1.97, 7.661, 12.117], [5.538, 4.086, 12.189], [6.556, 1.375, 11.987], [1.06, 2.811, 12.259], [4.908, 6.801, 12.152], [2.784, 4.876, 12.125], [7.733, 5.697, 12.242], [3.836, 1.877, 12.349], [6.84, 2.811, 14.381], [3.02, 6.659, 14.427], [0.084, 7.618, 14.332], [3.906, 3.786, 14.428], [1.086, 4.702, 14.479], [4.994, 0.824, 14.46], [2.077, 1.807, 14.498], [5.917, 5.704, 14.465], [6.918, 4.589, 16.655], [3.082, 0.752, 16.686], [5.011, 2.707, 16.641], [1.157, 6.564, 16.626], [5.983, 7.499, 16.68], [2.136, 3.65, 16.685], [4.032, 5.6, 16.663], [0.199, 1.733, 16.628], [6.052, 1.621, 18.902], [2.212, 5.458, 18.916], [4.143, 7.433, 18.888], [0.287, 3.577, 18.856], [5.081, 4.525, 18.865], [1.236, 0.681, 18.857], [3.174, 2.597, 18.913], [7.032, 6.424, 18.882]]}}], "notes_on_the_results": {"notes": ["the chemical potentials given are in the middle of the range that the two crystals allow; the search could add or remove atoms at those, as if from a reservoir, and the interface energy includes what that gained; had the two crystals been their only source, with pure elements left over, the same cells would give about 1.4 J/m², or less if those elements reacted in turn", "at electron barriers under 0.11 eV the Fermi level is inside r²SCAN's own conduction band, whose electrons may hold the barrier up"]}, "run_times": ["structure search with the learned potential PET-MAD, 3 runs (114 to 151 atoms): 446 to 663 s each on 16 vCPUs (AMD EPYC).", "r²SCAN relaxation in our DFT code, 3 runs (114 to 151 atoms): 83 to 148 s each on 16 vCPUs (AMD EPYC, Intel Xeon).", "r²SCAN single point in our DFT code (129 atoms): 409 s on 16 vCPUs (AMD EPYC).", "r²SCAN single point in our DFT code, 2 runs (114 to 151 atoms): 69 to 189 s each on 16 vCPUs (AMD EPYC)."]}